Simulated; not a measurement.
{"reaction": "SiMe3(NiPr2) → SiMe3 + NiPr2", "what": "Loss of NiPr2 from (diisopropylamino)trimethylsilane as a radical, in the gas", "ligands": {"Me": "methyl", "NiPr2": "diisopropylamido"}, "about": "Each species is calculated as one uncharged molecule in vacuum, in its lowest form found, whatever its form in a real solid, liquid or vapour. Molecules are chosen to fill series, and some have never been made.", "series": ["Loss of NiPr2 from MMe3(NiPr2) as a radical, in the gas", "Loss of X from SiMe3X as a radical, in the gas", "Loss of NiPr2 from Si(NiPr2)Z3 as a radical, in the gas"], "method": {"program": "The DFT code, in Gaussian basis sets, with all electrons and scalar relativity (X2C).", "structures": "Shapes, conformers and spins were searched with the learned potential OrbMol-v2. The lowest few of each spin were then relaxed in PBE0-D3(BJ), which also gave the harmonic vibrations. That used x2c-TZVPPall on C and H, and the energies' basis on other atoms.", "energies": "Single points on those structures, each with a search for lower electronic states, in x2c-TZVPPall (quadruple zeta from K on) with added diffuse functions, and with no counterpoise correction. Open shells are unrestricted, and so is a singlet where that lowers it. Each species has the spin that is lowest in ωB97M-V, which is the main method. ωB97M(2) is a double hybrid.", "CCSD(T)": "On restricted Hartree–Fock orbitals, in x2c-TZVPPall, plus MP2's change on going to x2c-QZVPPall with added diffuse functions. Hf to Hg instead have cc-pwCVTZ-PP and cc-pwCVQZ-PP, with core potentials. The valence is correlated, with any shells just under it, and the rest is frozen. It isn't extrapolated to a complete basis.", "thermal_terms": "An ideal gas at 1 bar, of rigid rotors with PBE0-D3(BJ)'s unscaled harmonic vibrations. The entropy of modes under about 100 cm⁻¹ is damped by Grimme's formula. Only one conformer counts, so entropies and free energies of floppy molecules are rough. All the methods share these terms, and the spin–orbit shift.", "charges_and_bond_orders": "Intrinsic charges and spin populations come from the DFT code's own form of intrinsic atomic orbitals, and bond orders are Wiberg–Mayer indices in similar orbitals.", "spin_orbit_coupling": "Only degenerate radicals' first-order lowering is counted, from their PBE0 orbitals, or for a free atom from the DFT code's built-in PBE atom."}, "check_against_measurements": "This reaction counts as unchecked, as the check had too few cases like it. On 36 measured main-group bond enthalpies (nearly all to H, halogens or alkyls, and none of them to Ga or In), ωB97M-V is off by a mean of 10 kJ/mol (3.1%), and passes the marks that were set beforehand.", "check_of_the_search": "Of 139 random reactions that were searched again, with 2.5 times the effort and other random starts, 0 of 263 species and 2 of 32 saddles came out over 4 kJ/mol lower. The largest fall in a barrier was 41 kJ/mol (13%). The reaction enthalpies moved by a mean of 0.1 kJ/mol (0.04%). That leaves out 1 whose repeat hadn't ended.", "products_less_reactants": {"enthalpy_at_298_K_kJ_per_mol": {"ωB97M-V": 392.1, "PBE0-D3(BJ)": 361.1, "r²SCAN-D4": 344.8, "ωB97M(2)": 389.5, "CCSD(T)": 385.6}, "agreement": "The 5 values agree on its sign. They span 47 kJ/mol, or 12% of ωB97M-V's.", "its_parts_kJ_per_mol": {"ωB97M-V electronic energy": 404.9, "spin–orbit shift": 0.0, "PBE0-D3(BJ) zero-point energy": -15.2, "heating to 298 K": 2.4}, "PBE0-D3(BJ)_entropy_at_298_K_J_per_mol_K": 200, "ωB97M-V_Gibbs_energy_at_1_bar_kJ_per_mol": {"298 K": 333, "500 K": 292, "700 K": 252}, "D3(BJ)_dispersion's_part_of_PBE0's_value_kJ_per_mol": 29.1}, "the_broken_bond_in_PBE0-D3(BJ)": {"ligand": "NiPr2", "distances_Å": {"Si–N": 1.735}, "bond_order": 0.86, "relaxed_force_constant_N_per_m": 390, "ligand's_intrinsic_charge_e": -0.34, "ligand's_Bader_charge_e": -0.78, "electronic_energy_to_part_the_unrelaxed_fragments_kJ_per_mol": 397, "their_relaxation_afterwards_kJ_per_mol": {"the rest": -3, "the ligand": -21}}, "ceilings_on_the_rate": {"method": "A rough ceiling, as no path was searched: the equilibrium constant, times the rate at which the two products would rejoin if every collision of hard spheres 5 Å across did so, and at most kT/h. A barrier to rejoining, a change of spin or the need to line up makes the real rate lower, perhaps by powers of ten. It's the forward rate alone, in the high-pressure limit, so a small molecule at a reactor's pressure can be far slower, and a surface far faster. The rates aren't checked against measurements, and an error of 10 kJ/mol changes one 8-fold at 300 °C. The methods share their entropies, whose error can be tenfold too, and isn't in the spread.", "200 °C": {"log10_of_the_rate_per_s": {"ωB97M-V": -23.0, "PBE0-D3(BJ)": -19.6, "r²SCAN-D4": -17.8, "ωB97M(2)": -22.7, "CCSD(T)": -22.3}, "spread_across_methods_in_powers_of_ten": 5.2, "in_ωB97M-V": {"set_by": "the products' parting", "ΔH_kJ_per_mol": 391, "log10_of_the_prefactor_of_exp(−ΔH/RT)_per_s": 20.1}}, "300 °C": {"log10_of_the_rate_per_s": {"ωB97M-V": -15.5, "PBE0-D3(BJ)": -12.7, "r²SCAN-D4": -11.2, "ωB97M(2)": -15.3, "CCSD(T)": -14.9}, "spread_across_methods_in_powers_of_ten": 4.3, "in_ωB97M-V": {"set_by": "the products' parting", "ΔH_kJ_per_mol": 390, "log10_of_the_prefactor_of_exp(−ΔH/RT)_per_s": 20.0}}, "400 °C": {"log10_of_the_rate_per_s": {"ωB97M-V": -10.3, "PBE0-D3(BJ)": -7.8, "r²SCAN-D4": -6.6, "ωB97M(2)": -10.1, "CCSD(T)": -9.8}, "spread_across_methods_in_powers_of_ten": 3.7, "in_ωB97M-V": {"set_by": "the products' parting", "ΔH_kJ_per_mol": 389, "log10_of_the_prefactor_of_exp(−ΔH/RT)_per_s": 19.9}}}, "species": [{"species": "SiMe3(NiPr2)", "name": "(diisopropylamino)trimethylsilane", "formula": "C9H23NSi", "spin": "singlet", "starts_relaxed": {"by the learned potential": 32, "by DFT, until clearly higher": 1}, "in_PBE0-D3(BJ)": {"bonds_to_the_centre": [{"ligand": "Me", "count": 3, "distances_Å": {"Si–C": 1.877}, "bond_order": 0.88, "relaxed_force_constant_N_per_m": 278, "ligand's_intrinsic_charge_e": -0.3}, {"ligand": "NiPr2", "count": 1, "distances_Å": {"Si–N": 1.735}, "bond_order": 0.86, "relaxed_force_constant_N_per_m": 390, "ligand's_intrinsic_charge_e": -0.34}], "angles_degrees": {"C–Si–C": [107, 108], "C–Si–N": [109, 112, 113]}, "centre's_charge_e": {"intrinsic": 1.26, "Bader": 2.93}, "dipole_moment_D": 0.45, "highest_filled_level_eV": -5.91, "orbital_gap_eV": 5.67, "zero_point_energy_kJ_per_mol": 805.3, "entropy_at_298_K_J_per_mol_K": 527, "strongest_harmonic_infrared_bands_[cm⁻¹,km/mol]": [[850, 189], [1227, 184], [1270, 96], [3122, 159], [3129, 97]], "atoms_Å": "Si 0.000 0.000 0.000; C 1.757 -0.579 -0.316; H 2.273 -0.811 0.618; H 1.727 -1.492 -0.917; H 2.358 0.147 -0.867; C -0.708 0.580 -1.642; H -0.153 1.441 -2.024; H -1.754 0.878 -1.543; H -0.653 -0.210 -2.396; C -0.981 -1.496 0.560; H -0.543 -1.951 1.451; H -2.030 -1.281 0.767; H -0.953 -2.239 -0.241; C -2.408 1.761 1.395; C -1.073 1.577 2.108; C -1.191 0.591 3.264; N 0.025 1.252 1.201; C 1.071 2.268 1.093; C 1.838 2.444 2.398; C 0.563 3.607 0.563; H -3.184 2.073 2.098; H -2.328 2.518 0.613; H -2.743 0.832 0.930; H -0.829 2.545 2.555; H -1.496 -0.396 2.917; H -0.233 0.488 3.775; H -1.935 0.934 3.988; H 1.789 1.893 0.358; H 2.251 1.490 2.729; H 2.659 3.153 2.271; H 1.195 2.829 3.194; H -0.143 4.073 1.254; H 1.392 4.305 0.425; H 0.060 3.477 -0.396"}}, {"species": "SiMe3", "name": "trimethylsilicon", "formula": "C3H9Si", "spin": "doublet", "⟨S²⟩_in_ωB97M-V": 0.751, "starts_relaxed": {"by the learned potential": 16, "by DFT, until clearly higher": 1}, "in_PBE0-D3(BJ)": {"bonds_to_the_centre": [{"ligand": "Me", "count": 3, "distances_Å": {"Si–C": 1.879}, "bond_order": 0.93, "relaxed_force_constant_N_per_m": 273, "ligand's_intrinsic_charge_e": -0.28}], "angles_degrees": {"C–Si–C": [110]}, "centre's_charge_e": {"intrinsic": 0.85, "Bader": 2.1}, "centre's_intrinsic_spin_population": 0.89, "dipole_moment_D": 0.73, "highest_filled_level_eV": -5.2, "orbital_gap_eV": 3.71, "zero_point_energy_kJ_per_mol": 287.4, "entropy_at_298_K_J_per_mol_K": 337, "strongest_harmonic_infrared_bands_[cm⁻¹,km/mol]": [[725, 30], [860, 192], [1261, 46], [3029, 30], [3112, 22]], "atoms_Å": "Si 0.000 0.000 0.000; C 0.054 0.152 1.872; H -0.564 -0.611 2.349; H 1.072 0.048 2.250; H -0.323 1.133 2.182; C 1.090 1.308 -0.794; H 0.731 2.309 -0.529; H 1.080 1.225 -1.882; H 2.124 1.222 -0.457; C -1.767 0.159 -0.618; H -2.412 -0.603 -0.177; H -2.173 1.140 -0.350; H -1.819 0.059 -1.704"}}, {"species": "NiPr2", "name": "diisopropylaminyl radical", "formula": "C6H14N", "smiles": "CC(C)[N]C(C)C", "spin": "doublet", "⟨S²⟩_in_ωB97M-V": 0.754}], "run_times": ["search over shapes, conformers and spins, with the learned potential OrbMol-v2, 3 runs (13 to 34 atoms): 18 to 277 s each on 4 vCPUs (AMD EPYC).", "PBE0-D3(BJ) relaxations and vibrations, in the DFT code (34 atoms): 167 s on 16 vCPUs (AMD EPYC).", "single points in four functionals, with PBE0's charges and bond orders, in the DFT code (34 atoms): 172 s on 16 vCPUs (AMD EPYC).", "PBE0-D3(BJ) relaxations and vibrations, in the DFT code (13 atoms): 30 s on 4 vCPUs (AMD EPYC).", "single points in four functionals, with PBE0's charges and bond orders, in the DFT code (13 atoms): 47 s on 4 vCPUs (AMD EPYC).", "PBE0-D3(BJ) relaxations and vibrations, in the DFT code (21 atoms): 71 s on 8 vCPUs (AMD EPYC).", "single points in four functionals, with PBE0's charges and bond orders, in the DFT code (21 atoms): 65 s on 8 vCPUs (AMD EPYC).", "CCSD(T) in a triple-zeta basis, and MP2 in a quadruple-zeta one, in the DFT code (34 atoms): 62 s on one H200.", "CCSD(T) in a triple-zeta basis, and MP2 in a quadruple-zeta one, in the DFT code (13 atoms): 43 s on 16 vCPUs (AMD EPYC).", "CCSD(T) in a triple-zeta basis, and MP2 in a quadruple-zeta one, in the DFT code, in which at least one calculation stopped for want of memory (21 atoms): 104 s on 16 vCPUs (AMD EPYC).", "CCSD(T) in a triple-zeta basis, and MP2 in a quadruple-zeta one, in the DFT code (21 atoms): 586 s on 32 vCPUs (AMD EPYC).", "PBE0-D3(BJ) single points of the two unrelaxed fragments, in the DFT code (21 atoms): 11 s on 8 vCPUs (AMD EPYC)."]}